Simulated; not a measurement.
{"formula": "La2Zr2O7", "space_group": "C2/m", "property": "point defect", "of": {"defect": "Zr vacancy"}, "method": {"name": "r²SCAN supercell at one k-point, searched from several starting structures in PBEsol, corrected for its size, and set against HSE06's band edges", "program": "VASP 6.6.1, with our DFT code for the band edges and the permittivity, and pydefect 0.10.1 for the correction"}, "notes": ["Charges from +4 to −4 were calculated, in a supercell of 55 atoms whose images lie 9.9 Å apart. There, at one mean-value k-point, away from Γ, VASP relaxed 83 defect structures with PBEsol, and then, with r²SCAN, the best at each charge that the defect held. A relaxation stops, often at its first step in the second functional, once it is predicted to gain under 4 meV more in the first or 8 meV in the second, and that gain is counted. One that runs out of steps may have up to 50 meV left. The size correction (after Kumagai and Oba) uses a static permittivity of 10.1 to 15.3 by axis.", "Only the nearest neighbours are listed, so longer bonds may be left out.", "The remaining notes are on the crystal's structure and ground state.", "The gap in r²SCAN is typically 20 to 30% too narrow, by our tests."], "caution": "Some of these results are doubtful; see the notes after them.", "structure": {"cell": {"a": 7.189, "b": 10.04, "c": 5.651, "beta": 100.51}, "sites": [["La", "4g", 0, 0.3072, 0], ["Zr", "4i", 0.2531, 0, 0.4023], ["O", "2c", 0, 0, 0.5], ["O", "4i", 0.4412, 0, 0.7195], ["O", "8j", 0.2327, 0.1642, 0.2057]], "relaxed_in": "r²SCAN", "starting_structure": "a calculated one from the Alexandria database"}, "values": {"stable_charges": null, "transition_levels": null, "formation_energy_with_fermi_level_at_valence_band_top_eV": null, "formation_energy_with_fermi_level_in_mid_gap_eV": null}, "ground_state": {"method": "r²SCAN", "program": "our DFT code", "energy_above_hull_meV_per_atom": 156, "magnetic_order": "none"}, "notes_on_the_results": {"notes": ["The band edges are HSE06's, by our DFT code, 5.6 eV apart. Aligned by the mean electrostatic potential, HSE06's valence-band top lies 0.69 eV below r²SCAN's, and its conduction-band bottom 0.34 eV above r²SCAN's, whose gap is 4.61 eV with the supercell's settings. Unless it is said below, a deep level stays put while those edges move, so its depth changes by that edge's shift.", "The defect's levels aren't settled, since at a charge of +4 the whole cell rearranged. Started from the same rearrangement, the perfect supercell gains nothing that matters in PBEsol, so the rearrangement is the defect's own, and reaches too far for this cell.", "The study goes on without counting those runs of the defect, so none of the numbers below is settled. As the Fermi level rises through the gap, the defect's charge goes from +3 to +1, then −1, then −2, then −3, then −4. (+3/+1) lies 1.06 eV above the valence-band top and 4.58 eV below the conduction-band bottom. It takes more than one electron at once (negative U), and there the charge +2 lies 0.40 eV higher. (+1/−1) lies 1.86 eV above the valence-band top and 3.78 eV below the conduction-band bottom. It takes more than one electron at once, but there the charge 0 lies 0.01 eV higher, so near that a negative U isn't shown. (−1/−2) lies 2.22 eV above the valence-band top and 3.42 eV below the conduction-band bottom. (−2/−3) lies 2.83 eV above the valence-band top and 2.81 eV below the conduction-band bottom. (−3/−4) lies 2.89 eV above the valence-band top and 2.75 eV below the conduction-band bottom: its hole traps itself on a pair of O that were 2.60 Å apart. That comes from the closed shell's own orbital, counted from the band edge, which avoids the self-interaction that spreads such a carrier. This level moves with that edge, so HSE06's shift is no part of its depth.", "At a charge of −4, one O atom nearby moves 1.5 Å away from the site, and then has 1 Zr at 2.18 Å and 2 La at 2.30 to 2.40 Å, while one other O atom moves 1.4 Å away from the site. At a charge of −2, one O atom nearby moves 3.1 Å, into the empty site, and then has 1 O at 1.52 Å. At a charge of −1, with one unpaired electron and 95% of the atoms' spin on two O, one O atom nearby moves 2.9 Å, into the empty site, and then has 1 O at 1.38 Å. At a charge of +1, with one unpaired electron and 93% of the atoms' spin on three O, one O atom nearby moves 1.8 Å, into the empty site, and then has 2 O at 1.37 Å. At a charge of +3, with one unpaired electron and 96% of the atoms' spin on three O, one O atom nearby moves 2.5 Å, into the empty site, and then has 2 O at 1.37 Å, while one other O atom moves 2.5 Å, and 5 atoms have between them formed 3 O–O bonds of 1.37 to 1.52 Å. At a charge of −3 the defect has the trapped hole. It is shared by two O, which close from 2.60 to 2.27 Å and hold 60% and 26% of its orbital.", "Formation energy, not settled: 4.06 eV with the Fermi level in mid-gap (1.64 eV at the valence-band top and −7.14 eV at the conduction-band bottom), under the conditions of growth that favour the defect most, with a chemical potential, counted from the element at 0 K, of −9.03 eV for Zr, in equilibrium with O₂ gas at 1000 K and 1 bar and solid ZrO₂ from the Materials Project. Under the conditions that favour it least, it costs 8.63 eV more. Where the energy is below zero, the defect would form until it had moved the Fermi level. These energies put the crystal 99 meV per atom above its competing phases of other formulas, so it is taken as level with them, which narrows the chemical potentials' range or fixes them.", "At a charge of −3 the defect can capture an electron from the conduction-band bottom, which frees 2.75 eV. Its luminescence isn't settled, since its levels aren't, so these numbers are only for information. The atoms then move, by 4.3 amu^½ Å in mass-weighted distance, and give 1.66 eV to phonons, so the emission peaks at 1.09 eV. Of that relaxation, 0.50 eV is the correction for the cell's size, mostly for the ions' polarisation beyond it. The motion and its forces are only those within the cell. By the forces that set off that motion, the phonons' mean energy is 54 meV, and so the Huang–Rhys factor is 31. That makes the band 0.70 eV wide at half its height in the cold, and 0.80 eV at 300 K. The two states' parabolas cross 0.18 eV up, which is the classical barrier to capture without light. Any error in HSE06's gap passes into these energies.", "At a charge of +4 and −2 at least one starting structure didn't settle, or rearranged the whole cell, and is left out. At a charge of −2 or above, the vacancy's holes can bond the anions around it in many ways. So further starting structures brought those anions together, or moved one towards the empty site. The most promising new structures, if any, were also relaxed in r²SCAN, and count where it finds them clearly lower. A still lower one isn't ruled out. Much of the conduction-band bottom lies on La, whose 4f levels r²SCAN misplaces, so the defect's levels are less sure than usual.", "These further numbers aren't settled. Another state at a charge of +4 isn't counted, since the whole cell rearranged. If it is counted, then by r²SCAN's own states, at +4, +3, +2, +1, 0, −1, −2, −3 and −4, without the trapped one, the uncounted state at a charge of +4 misses being stable by 0.13 eV.", "The remaining notes are on the crystal's structure and ground state.", "The crystal lies 156 meV per atom above another structure of this formula, a measured one (COD 2002248) in space group Fd-3m."], "on_the_method": {"known_error": "This sort of defect wasn't checked systematically, but donors' levels deeper than 0.1 eV were 0.4 eV from measured ones on average, and anion vacancies' 0.6 eV; formation energies were 0.5 eV off for Schottky and Frenkel pairs, nearly all in halides, and a like calculation of neutral oxygen vacancies was 0.8 eV off."}}, "run_times": {"this_property": ["Our DFT code, r²SCAN single point (11 atoms, 48 k-points): 8 s on 4 vCPUs (AMD EPYC).", "Our DFT code, HSE06 single point with band energies (11 atoms, 30 k-points, bands at 3 k-points): 62 s on 16 vCPUs (AMD EPYC).", "Our DFT code, r²SCAN single point with band energies (11 atoms, 80 k-points, bands at 4 k-points): 9 s on 4 vCPUs (AMD EPYC).", "Our DFT code, r²SCAN DFPT Γ-point phonons, permittivity and Born charges with their ground state (11 atoms, 48 k-points, further k-points of its own for the field's response): 24 s on 16 vCPUs (AMD EPYC).", "pydefect, finite-size charge corrections, 88 runs: 2 to 3 s each on 4 vCPUs, summing to 3.6 min.", "Its runs, timed or not, include those on the perfect crystal, and any on an element, but not those behind its hull of competing phases."]}}